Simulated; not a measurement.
{"formula": "K3In3OsO8", "space_group": "R-3m", "property": "effective masses", "method": {"name": "r²SCAN without spin–orbit coupling or phonons, as the bare bands' conductivity masses, averaged over each edge's carriers at 300 K", "program": "The DFT code and BoltzTraP2 26.3.1"}, "notes": ["A carrier's mass is the harmonic mean over directions.", "The distance to the next band is the least at one k-point, among the states within 0.1 eV of the edge.", "The masses are averaged over magnetic domains.", "The moments are held in their order, which a real crystal may have lost at 300 K. Another order, even of nearly the same energy, can halve or double a heavy mass.", "Values are capped at 50 mₑ. A heavier mass is only rough, and the interpolation's noise can make it far too light.", "The remaining notes are on the crystal's structure and ground state.", "With spin–orbit coupling a gap in r²SCAN is usually too narrow, so it needn't be nearer the real one than the gap without.", "The magnetic orders were compared without spin–orbit coupling, which is strong on Os, and can change which is lowest.", "r²SCAN can choose the wrong magnetic order, or give one to a crystal that really has none."], "caution": "Some of these results are doubtful; see the notes after them.", "values": {"electron_mass_mₑ": 4.4, "electron_masses_by_direction_mₑ": {"in the ab plane": 3.1, "along c": 44}, "electron_density_of_states_mass_mₑ": 6.6, "effective_density_of_conduction_states_at_300_K_per_cm3": 4.2e+20, "distance_to_the_next_conduction_band_of_its_spin_eV": 0.06, "hole_mass_mₑ": 9.0, "hole_masses_by_direction_mₑ": {"in the ab plane": 6.1, "along c": "over 50"}, "hole_density_of_states_mass_mₑ": 11, "effective_density_of_valence_states_at_300_K_per_cm3": 9.1e+20, "distance_to_the_next_valence_band_of_its_spin_eV": 0.48}, "structure": {"cell": {"a": 6.537, "c": 18.37}, "sites": [["K", "9d", 0.5, 0, 0.5], ["In", "9e", 0.5, 0, 0], ["Os", "3a", 0, 0, 0], ["O", "6c", 0, 0, 0.2721], ["O", "18h", 0.1552, 0.8448, 0.0568]], "relaxed_in": "r²SCAN", "starting_structure": "a calculated one from the Alexandria database"}, "ground_state": {"method": "r²SCAN", "program": "dft", "energy_above_hull_meV_per_atom": 56, "magnetic_order": "antiferromagnetic", "kind_of_order_is_decided_in_this_method": false}, "notes_on_the_results": {"notes": ["Spin–orbit coupling, which is left out, takes much of r²SCAN's gap, so the real masses may be far from these, and even several times lighter.", "Holes: 6.06 mₑ in the ab plane and 390 along c, with a harmonic mean of 9.02. Their density-of-states mass, with all bands and valleys, is 10.9 mₑ. At the edge's own wavevector, the next band of its spin lies 0.52 eV lower. Among the states within 0.1 eV of the edge, that vertical distance falls to about 0.48 eV.", "The gap of these bands, 0.48 eV, is well under HSE06's, 1.68, but HSE06 can overstate the gaps of such compounds, so either may be the nearer.", "The real crystal may be a metal, without these band edges.", "The magnetic cell is twice as large as the crystal's primitive cell. That folds the bands, so the next band can be the same one, brought from another wavevector.", "The remaining notes are on the crystal's structure and ground state.", "The magnetic order is undecided, since the lowest states are too close to rank with confidence.", "The gap depends on the order: in r²SCAN and on the same k-points, another state, with a net moment of 2.0 μB per formula unit, has a gap that is 0.05 eV narrower.", "Without a U, the gap in r²SCAN of a compound with moments on an open d shell can be several times too narrow.", "By the formula's charges, its Os has four 5d electrons, and in an octahedron spin–orbit coupling usually leaves such an ion with no moment (J = 0). So the real crystal may well have no moments on Os, and no order of them. In our tests K₂OsBr₆ and Ba₂YIrO₆ kept their moments even with the coupling, though both are really non-magnetic (Warzanowski et al., doi:10.1103/PhysRevB.108.125120, 2023; and Hammerath et al., arXiv:1707.06027, 2017)."], "on_the_method": {"known_error": "We have no test on magnets or on bands as narrow as its electrons' and holes', whose masses depend strongly on the functional, and whose real carriers often hop as small polarons."}}, "run_times": {"this_property": ["r²SCAN single point with band energies, 5 runs (30 atoms, 100 k-points, spin-polarised): from 43 s (bands at 43 k-points) to 2.9 min (bands at 320 k-points) on 16 vCPUs (Intel Xeon), summing to 10 min.", "BoltzTraP2, band interpolation and Boltzmann transport (30 atoms, 6 bands, 560 irreducible k-points): 5 s on 4 vCPUs (Intel Xeon).", "Together these used 2.7 vCPU-hours."]}}